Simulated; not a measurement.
{"material": "amorphous Al₂Sr₂O₅ on SiGe", "family": "amorphous insulators on silicon, germanium and other cubic channels", "design": {"channel": "SiGe", "host": "Sr", "guest": "Al", "share": 0.5, "nitrogen": 0}, "what": "one periodic stack of amorphous Al₂Sr₂O₅ and SiGe(001), with two interfaces", "formula": "Al28Sr28Ge44O86Si44", "method": "A stack is periodic, with two abrupt interfaces on SiGe(001), and has no native oxide, interlayer, hydrogen or fixed charge. The insulator has just enough extra anions to take the electrons of the faces' cut bonds. The channel is an unstrained, ordered cell of eight atoms, and not a random alloy. The insulator was melted and quenched between the faces by the learned potential PET-MAD, with every mass set to 25 u, under restraints that keep the channel whole, its back bonds free of anions, the anions apart and the film unpolarised. Then r²SCAN relaxed it for up to about eight steps at one k-point, with the channel's inner planes held, and lined up the two sides by the potentials at their atoms. The insulator's edges are medians over 6 cells of the glass alone, which PET-MAD quenched and r²SCAN relaxed. They are from PBE0 with 1/ε∞ of exact exchange, in one snapshot of PET-MAD's zero-point and 300 K vibrations. The channel's edges are HSE06's at r²SCAN's lattice, with the valence edge raised as spin–orbit coupling raises r²SCAN's. The code is our DFT code, but for the channel's lattice and spin–orbit shift and the glass's ε∞, which are VASP's.", "check_against_measurements": {"summary": "This method failed its check, against internal photoemission from one group on 12 channels and photoemission from seven groups on silicon. Between channels, a change in the insulator's conduction edge over the channel's valence edge was 0.68 eV off (root mean square), where 0.5 was allowed and predicting no change gives 0.70. A change of insulator was 0.69 eV off for electrons, against 0.64, and 0.87 for holes, against 0.92. Without silica, both were about twice as far off as predicting no change. Against internal photoemission, the conduction edges of insulators other than silica lay 0.5 eV too low on silicon, on average, and 0.5 eV too high on germanium. Barriers for holes were 0.7 eV too high on average, and Al₂O₃'s and HfO₂'s on silicon 0.9 to 2.3 eV too high. Nine of the alloy channels weren't compared, SiGe among them. The channel's gap, which the barrier for electrons subtracts, is unchecked, as are the density, the permittivity and the bonds.", "properties": {}}, "caveats": ["The potential feels no long-range field, and it sets where the ions near the interface end up, and so the interface's dipole. Melting eight pairs again in r²SCAN moved their mean barriers by up to 0.7 eV, and the standard errors leave that out.", "A stack has a gap if r²SCAN gives it over 0.3 eV at its one k-point. The others are averaged in, and the mean is unsound if they are the majority.", "By our own rule, a cell is partly crystallised if its cations' strongest Bragg peak is over half a perfect crystal's. Glassy ones have 0.15 to 0.4 of it, and some lie between.", "The hybrid's gaps of these glasses can miss those of real films by about 2 eV either way. Silica's is 9.9 eV against a measured 8.9 (Afanas'ev and Stesmans, 2000)."], "this_stack": {"electron_barrier_ev": 2.057, "hole_barrier_ev": 3.209, "r2scan_gap_at_one_k_point_ev": 1.108}, "mean_of_all_stacks": {"electron_barrier_ev": 2.245, "hole_barrier_ev": 3.019, "percent_with_a_gap": 80.0}, "partly_crystallised": false, "strongest_bragg_peak_of_the_cations": 0.137, "mean_atom_of_the_channel_faces": {"bonds_to_insulator_anions": 2.0, "bonds_to_insulator_cations": 0.0, "bonds_along_the_face": 0.0, "share_with_under_four_bonds": 0.0}, "largest_force_left_ev_angstrom": 0.143, "quench_ps": 13.8, "structure_from_learned_potential": {"lattice_angstrom": [[11.106, 0.0, 0.0], [0.0, 11.106, 0.0], [0.0, 0.0, 33.875]], "sites_fractional": [["Si", 0.05, 0.0251, 0.4139], ["Ge", 0.2438, 0.2516, 0.4004], ["Si", 0.9898, 0.4807, 0.4108], ["Ge", 0.2608, 0.7713, 0.4086], ["Si", 0.4786, 0.9801, 0.4134], ["Ge", 0.7727, 0.2677, 0.4061], ["Si", 0.5319, 0.5313, 0.4141], ["Ge", 0.7503, 0.7528, 0.409], ["Si", 0.1155, 0.3815, 0.3649], ["Ge", 0.3897, 0.1245, 0.3684], ["Si", 0.1269, 0.8848, 0.3675], ["Ge", 0.3829, 0.623, 0.3717], ["Si", 0.6236, 0.3838, 0.3702], ["Ge", 0.8919, 0.1183, 0.3719], ["Si", 0.6216, 0.8832, 0.3707], ["Ge", 0.8902, 0.6293, 0.3705], ["Si", 0.0017, 0.2473, 0.327], ["Ge", 0.254, 0.0062, 0.327], ["Si", 0.0067, 0.7544, 0.3283], ["Ge", 0.2502, 0.5054, 0.3284], ["Si", 0.5083, 0.2544, 0.3285], ["Ge", 0.7504, 0.0036, 0.3298], ["Si", 0.5041, 0.7522, 0.3292], ["Ge", 0.7521, 0.5073, 0.329], ["Si", 0.1223, 0.125, 0.2869], ["Ge", 0.3778, 0.375, 0.2869], ["Si", 0.1223, 0.625, 0.2869], ["Ge", 0.3778, 0.875, 0.2869], ["Si", 0.6223, 0.125, 0.2869], ["Ge", 0.8778, 0.375, 0.2869], ["Si", 0.6223, 0.625, 0.2869], ["Ge", 0.8778, 0.875, 0.2869], ["Si", 0.0027, 0.0, 0.2459], ["Ge", 0.2472, 0.25, 0.2459], ["Si", 0.0027, 0.5, 0.2459], ["Ge", 0.2472, 0.75, 0.2459], ["Si", 0.5027, 0.0, 0.2459], ["Ge", 0.7472, 0.25, 0.2459], ["Si", 0.5027, 0.5, 0.2459], ["Ge", 0.7472, 0.75, 0.2459], ["Si", 0.1223, 0.375, 0.2049], ["Ge", 0.3778, 0.125, 0.2049], ["Si", 0.1223, 0.875, 0.2049], ["Ge", 0.3778, 0.625, 0.2049], ["Si", 0.6223, 0.375, 0.2049], ["Ge", 0.8778, 0.125, 0.2049], ["Si", 0.6223, 0.875, 0.2049], ["Ge", 0.8778, 0.625, 0.2049], ["Si", 0.0027, 0.25, 0.1639], ["Ge", 0.2472, 0.0, 0.1639], ["Si", 0.0027, 0.75, 0.1639], ["Ge", 0.2472, 0.5, 0.1639], ["Si", 0.5027, 0.25, 0.1639], ["Ge", 0.7472, 0.0, 0.1639], ["Si", 0.5027, 0.75, 0.1639], ["Ge", 0.7472, 0.5, 0.1639], ["Si", 0.1223, 0.125, 0.1229], ["Ge", 0.3778, 0.375, 0.1229], ["Si", 0.1223, 0.625, 0.1229], ["Ge", 0.3778, 0.875, 0.1229], ["Si", 0.6223, 0.125, 0.1229], ["Ge", 0.8778, 0.375, 0.1229], ["Si", 0.6223, 0.625, 0.1229], ["Ge", 0.8778, 0.875, 0.1229], ["Si", 0.9989, 0.0049, 0.0819], ["Ge", 0.2484, 0.249, 0.0812], ["Si", 0.9977, 0.5083, 0.0816], ["Ge", 0.2438, 0.7549, 0.0833], ["Si", 0.5036, 0.001, 0.0818], ["Ge", 0.7417, 0.2544, 0.0816], ["Si", 0.5051, 0.5004, 0.0818], ["Ge", 0.7444, 0.7527, 0.0784], ["Si", 0.1177, 0.3788, 0.0437], ["Ge", 0.3903, 0.1337, 0.0406], ["Si", 0.1262, 0.8886, 0.042], ["Ge", 0.3788, 0.6297, 0.0453], ["Si", 0.6226, 0.3821, 0.0377], ["Ge", 0.8713, 0.1281, 0.0419], ["Si", 0.6137, 0.8781, 0.0372], ["Ge", 0.8866, 0.6406, 0.036], ["Si", 0.9789, 0.2737, 0.0052], ["Ge", 0.2723, 0.9988, 0.0], ["Si", 0.0415, 0.75, 0.9986], ["Ge", 0.2392, 0.5146, 0.0049], ["Si", 0.5192, 0.241, 0.9961], ["Ge", 0.7281, 0.0232, 0.9971], ["Si", 0.4648, 0.7684, 0.0004], ["Ge", 0.7731, 0.4934, 0.9954], ["O", 0.8541, 0.0457, 0.683], ["O", 0.1524, 0.2665, 0.5817], ["Sr", 0.4303, 0.8684, 0.7735], ["O", 0.0411, 0.4728, 0.5402], ["O", 0.7811, 0.5898, 0.5237], ["O", 0.5089, 0.0297, 0.4574], ["Al", 0.4417, 0.8927, 0.6628], ["Al", 0.0617, 0.5964, 0.6528], ["Al", 0.8795, 0.4279, 0.6877], ["O", 0.4868, 0.695, 0.9609], ["O", 0.5437, 0.7719, 0.6583], ["O", 0.578, 0.2073, 0.6074], ["O", 0.0943, 0.8308, 0.5272], ["Al", 0.0669, 0.312, 0.6288], ["Sr", 0.0581, 0.3954, 0.8318], ["O", 0.0392, 0.8131, 0.9568], ["Sr", 0.8355, 0.0753, 0.5002], ["Al", 0.2237, 0.8529, 0.8403], ["O", 0.6256, 0.1476, 0.9812], ["Al", 0.239, 0.0249, 0.9028], ["O", 0.2915, 0.1465, 0.8725], ["O", 0.9725, 0.5951, 0.8211], ["Al", 0.7589, 0.0577, 0.8314], ["O", 0.2399, 0.9797, 0.8092], ["O", 0.3627, 0.8676, 0.9861], ["Al", 0.1189, 0.5457, 0.5795], ["O", 0.0163, 0.3517, 0.6785], ["O", 0.5808, 0.7745, 0.8213], ["Sr", 0.3095, 0.1296, 0.7215], ["O", 0.4913, 0.8393, 0.5253], ["Sr", 0.3597, 0.3684, 0.5875], ["O", 0.8657, 0.0964, 0.8681], ["O", 0.646, 0.8502, 0.7467], ["O", 0.271, 0.0628, 0.9522], ["Sr", 0.251, 0.7128, 0.9327], ["O", 0.3366, 0.8676, 0.7016], ["Al", 0.7703, 0.6261, 0.9042], ["O", 0.0121, 0.6388, 0.6048], ["Al", 0.0275, 0.2923, 0.7276], ["O", 0.6201, 0.0641, 0.8554], ["Sr", 0.6166, 0.6829, 0.4932], ["O", 0.9344, 0.5777, 0.6864], ["Al", 0.4462, 0.9776, 0.5041], ["O", 0.0482, 0.5281, 0.4509], ["Al", 0.0263, 0.3192, 0.555], ["O", 0.3412, 0.3337, 0.5204], ["Sr", 0.2616, 0.4999, 0.4864], ["O", 0.2843, 0.9784, 0.5008], ["O", 0.4437, 0.5994, 0.8701], ["Sr", 0.5795, 0.9164, 0.5891], ["Al", 0.4953, 0.1751, 0.6499], ["O", 0.5284, 0.0277, 0.6657], ["O", 0.8378, 0.4037, 0.8099], ["O", 0.2014, 0.7577, 0.4574], ["O", 0.0392, 0.9686, 0.4585], ["O", 0.0744, 0.1637, 0.8219], ["Sr", 0.214, 0.0617, 0.6134], ["O", 0.3744, 0.3834, 0.734], ["Sr", 0.7008, 0.6956, 0.7045], ["Al", 0.8161, 0.5578, 0.8157], ["Al", 0.5285, 0.3788, 0.7277], ["O", 0.7674, 0.1556, 0.7895], ["Al", 0.3053, 0.5994, 0.8418], ["O", 0.2955, 0.8856, 0.887], ["O", 0.5159, 0.4814, 0.623], ["O", 0.4885, 0.5023, 0.4585], ["Al", 0.773, 0.3085, 0.7759], ["O", 0.7634, 0.4145, 0.6537], ["Sr", 0.052, 0.6268, 0.7532], ["Sr", 0.8182, 0.5264, 0.5893], ["Sr", 0.9585, 0.6864, 0.4958], ["O", 0.2757, 0.4764, 0.8117], ["Al", 0.034, 0.673, 0.861], ["Al", 0.272, 0.377, 0.7725], ["Sr", 0.2018, 0.1893, 0.4976], ["O", 0.0354, 0.2053, 0.9689], ["O", 0.7865, 0.7939, 0.4576], ["O", 0.297, 0.7354, 0.8159], ["Al", 0.7087, 0.8036, 0.7916], ["O", 0.0853, 0.0373, 0.8966], ["O", 0.174, 0.6043, 0.8738], ["Sr", 0.5074, 0.2765, 0.4794], ["O", 0.7661, 0.9919, 0.9479], ["Al", 0.5829, 0.6723, 0.8592], ["Sr", 0.8107, 0.1707, 0.6253], ["Sr", 0.8333, 0.2277, 0.9273], ["Sr", 0.011, 0.9729, 0.7839], ["Al", 0.6178, 0.172, 0.5583], ["O", 0.6369, 0.6338, 0.4207], ["O", 0.7314, 0.22, 0.4533], ["O", 0.1404, 0.1384, 0.4221], ["O", 0.5618, 0.2824, 0.6843], ["Sr", 0.5104, 0.1965, 0.812], ["O", 0.3699, 0.9, 0.6154], ["Sr", 0.2103, 0.2818, 0.9336], ["O", 0.2946, 0.231, 0.7912], ["O", 0.9334, 0.3386, 0.5971], ["O", 0.5758, 0.5103, 0.7018], ["O", 0.917, 0.6708, 0.8964], ["Sr", 0.5675, 0.9393, 0.9082], ["O", 0.8781, 0.3887, 0.4221], ["O", 0.137, 0.6385, 0.9936], ["Al", 0.0095, 0.0633, 0.6815], ["O", 0.064, 0.14, 0.7256], ["O", 0.4785, 0.0728, 0.7583], ["Sr", 0.3959, 0.6097, 0.6658], ["O", 0.7132, 0.5695, 0.8568], ["O", 0.1187, 0.3874, 0.7559], ["O", 0.3805, 0.8746, 0.4206], ["O", 0.6207, 0.3394, 0.7664], ["O", 0.0173, 0.2897, 0.8913], ["O", 0.8741, 0.3659, 0.9864], ["O", 0.2605, 0.5826, 0.5619], ["O", 0.2812, 0.4886, 0.9554], ["O", 0.0999, 0.8263, 0.742], ["Sr", 0.8263, 0.39, 0.495], ["O", 0.7346, 0.5217, 0.9436], ["Sr", 0.4982, 0.4986, 0.9348], ["Al", 0.1591, 0.889, 0.4854], ["O", 0.8036, 0.9149, 0.8123], ["O", 0.2969, 0.3122, 0.4441], ["Al", 0.0142, 0.1484, 0.8691], ["O", 0.9814, 0.2313, 0.5155], ["O", 0.1703, 0.6813, 0.6778], ["O", 0.8684, 0.3411, 0.733], ["O", 0.1184, 0.9524, 0.6698], ["O", 0.734, 0.0611, 0.5646], ["O", 0.6682, 0.2917, 0.5304], ["Al", 0.1779, 0.8335, 0.6976], ["Al", 0.6065, 0.4199, 0.6583], ["O", 0.3413, 0.1966, 0.6478], ["O", 0.0688, 0.8218, 0.8475], ["O", 0.0365, 0.1567, 0.6398], ["Al", 0.2297, 0.1307, 0.8242], ["O", 0.4968, 0.0913, 0.5361], ["O", 0.1414, 0.4669, 0.6274], ["Sr", 0.9205, 0.897, 0.9047], ["Sr", 0.2889, 0.7909, 0.5594], ["Sr", 0.671, 0.0544, 0.7257], ["O", 0.6581, 0.7402, 0.901], ["O", 0.4529, 0.2983, 0.9591], ["O", 0.7774, 0.6617, 0.7784]]}, "structure_after_r2scan": {"lattice_angstrom": [[11.106, 0.0, 0.0], [0.0, 11.106, 0.0], [0.0, 0.0, 33.875]], "sites_fractional": [["Si", 0.0478, 0.0121, 0.4118], ["Ge", 0.2393, 0.2399, 0.4007], ["Si", 0.9819, 0.4711, 0.4111], ["Ge", 0.2617, 0.7611, 0.4068], ["Si", 0.4756, 0.9718, 0.4122], ["Ge", 0.7655, 0.2552, 0.4054], ["Si", 0.5281, 0.5196, 0.4125], ["Ge", 0.7451, 0.7432, 0.4108], ["Si", 0.1142, 0.374, 0.3661], ["Ge", 0.3871, 0.1194, 0.3682], ["Si", 0.1278, 0.8747, 0.3663], ["Ge", 0.3812, 0.615, 0.3707], ["Si", 0.6221, 0.3745, 0.3695], ["Ge", 0.8893, 0.1114, 0.3716], ["Si", 0.6221, 0.8761, 0.3712], ["Ge", 0.887, 0.6247, 0.3714], ["Si", 0.9991, 0.2441, 0.3271], ["Ge", 0.2514, 0.002, 0.3265], ["Si", 0.0025, 0.7496, 0.3279], ["Ge", 0.2462, 0.4994, 0.328], ["Si", 0.5044, 0.2504, 0.3277], ["Ge", 0.7479, 0.9988, 0.3293], ["Si", 0.5017, 0.7488, 0.329], ["Ge", 0.7495, 0.5034, 0.329], ["Si", 0.1223, 0.125, 0.2869], ["Ge", 0.3778, 0.375, 0.2869], ["Si", 0.1223, 0.625, 0.2869], ["Ge", 0.3778, 0.875, 0.2869], ["Si", 0.6223, 0.125, 0.2869], ["Ge", 0.8778, 0.375, 0.2869], ["Si", 0.6223, 0.625, 0.2869], ["Ge", 0.8778, 0.875, 0.2869], ["Si", 0.0027, 0.0, 0.2459], ["Ge", 0.2472, 0.25, 0.2459], ["Si", 0.0027, 0.5, 0.2459], ["Ge", 0.2472, 0.75, 0.2459], ["Si", 0.5027, 0.0, 0.2459], ["Ge", 0.7472, 0.25, 0.2459], ["Si", 0.5027, 0.5, 0.2459], ["Ge", 0.7472, 0.75, 0.2459], ["Si", 0.1223, 0.375, 0.2049], ["Ge", 0.3778, 0.125, 0.2049], ["Si", 0.1223, 0.875, 0.2049], ["Ge", 0.3778, 0.625, 0.2049], ["Si", 0.6223, 0.375, 0.2049], ["Ge", 0.8778, 0.125, 0.2049], ["Si", 0.6223, 0.875, 0.2049], ["Ge", 0.8778, 0.625, 0.2049], ["Si", 0.0027, 0.25, 0.1639], ["Ge", 0.2472, 0.0, 0.1639], ["Si", 0.0027, 0.75, 0.1639], ["Ge", 0.2472, 0.5, 0.1639], ["Si", 0.5027, 0.25, 0.1639], ["Ge", 0.7472, 0.0, 0.1639], ["Si", 0.5027, 0.75, 0.1639], ["Ge", 0.7472, 0.5, 0.1639], ["Si", 0.1223, 0.125, 0.1229], ["Ge", 0.3778, 0.375, 0.1229], ["Si", 0.1223, 0.625, 0.1229], ["Ge", 0.3778, 0.875, 0.1229], ["Si", 0.6223, 0.125, 0.1229], ["Ge", 0.8778, 0.375, 0.1229], ["Si", 0.6223, 0.625, 0.1229], ["Ge", 0.8778, 0.875, 0.1229], ["Si", 0.9988, 0.0034, 0.0823], ["Ge", 0.2486, 0.248, 0.0818], ["Si", 0.9968, 0.5075, 0.0819], ["Ge", 0.2445, 0.7541, 0.0832], ["Si", 0.5007, 0.0016, 0.0819], ["Ge", 0.7431, 0.2516, 0.0815], ["Si", 0.5061, 0.4991, 0.082], ["Ge", 0.744, 0.7504, 0.0789], ["Si", 0.1153, 0.374, 0.0449], ["Ge", 0.3854, 0.1313, 0.0397], ["Si", 0.1222, 0.8849, 0.0419], ["Ge", 0.3778, 0.6248, 0.045], ["Si", 0.621, 0.3768, 0.0379], ["Ge", 0.8706, 0.1223, 0.0414], ["Si", 0.6089, 0.8732, 0.0383], ["Ge", 0.881, 0.6336, 0.0355], ["Si", 0.9806, 0.2674, 0.0053], ["Ge", 0.2665, 0.9936, 0.9997], ["Si", 0.038, 0.741, 0.0003], ["Ge", 0.2367, 0.5067, 0.0064], ["Si", 0.5201, 0.2357, 0.9959], ["Ge", 0.7236, 0.014, 0.9983], ["Si", 0.4604, 0.7656, 0.0003], ["Ge", 0.7728, 0.4794, 0.9956], ["O", 0.8509, 0.9936, 0.6822], ["O", 0.1373, 0.2209, 0.5791], ["Sr", 0.4266, 0.8186, 0.7697], ["O", 0.0265, 0.4246, 0.5375], ["O", 0.7607, 0.5535, 0.5225], ["O", 0.503, 0.0184, 0.4569], ["Al", 0.4315, 0.8432, 0.6597], ["Al", 0.0399, 0.5529, 0.6486], ["Al", 0.8636, 0.3773, 0.6848], ["O", 0.4884, 0.702, 0.959], ["O", 0.5373, 0.7272, 0.6524], ["O", 0.5769, 0.1533, 0.6085], ["O", 0.0862, 0.8079, 0.5247], ["Al", 0.0517, 0.2666, 0.6267], ["Sr", 0.0497, 0.359, 0.8292], ["O", 0.0345, 0.7975, 0.9573], ["Sr", 0.8271, 0.0319, 0.4939], ["Al", 0.2241, 0.8253, 0.8405], ["O", 0.6287, 0.1428, 0.9826], ["Al", 0.2304, 0.0062, 0.9021], ["O", 0.2786, 0.1241, 0.8698], ["O", 0.9692, 0.5591, 0.8213], ["Al", 0.749, 0.0147, 0.8294], ["O", 0.2357, 0.9487, 0.8077], ["O", 0.3547, 0.8612, 0.9869], ["Al", 0.0973, 0.504, 0.5766], ["O", 0.0037, 0.3059, 0.6769], ["O", 0.5815, 0.7212, 0.8143], ["Sr", 0.2985, 0.0848, 0.7199], ["O", 0.4793, 0.8192, 0.523], ["Sr", 0.3366, 0.3345, 0.5877], ["O", 0.8562, 0.058, 0.8658], ["O", 0.6431, 0.8044, 0.7412], ["O", 0.2645, 0.0524, 0.9509], ["Sr", 0.2353, 0.6975, 0.9326], ["O", 0.3324, 0.796, 0.6982], ["Al", 0.7677, 0.5964, 0.9019], ["O", 0.9979, 0.6023, 0.6011], ["Al", 0.0157, 0.2504, 0.7264], ["O", 0.6103, 0.0103, 0.8533], ["Sr", 0.6049, 0.6609, 0.4923], ["O", 0.912, 0.5295, 0.6822], ["Al", 0.4359, 0.9589, 0.5022], ["O", 0.0325, 0.5123, 0.4532], ["Al", 0.0088, 0.2723, 0.5533], ["O", 0.3355, 0.3122, 0.5207], ["Sr", 0.2514, 0.4778, 0.4858], ["O", 0.2747, 0.9585, 0.4988], ["O", 0.443, 0.5588, 0.8678], ["Sr", 0.5662, 0.8892, 0.5863], ["Al", 0.4818, 0.1304, 0.6491], ["O", 0.5091, 0.9827, 0.6661], ["O", 0.8318, 0.3681, 0.806], ["O", 0.2033, 0.7399, 0.4553], ["O", 0.0339, 0.9491, 0.4555], ["O", 0.0649, 0.1272, 0.8193], ["Sr", 0.2026, 0.0189, 0.6107], ["O", 0.3617, 0.3698, 0.7321], ["Sr", 0.6981, 0.6565, 0.6963], ["Al", 0.8146, 0.5214, 0.8136], ["Al", 0.5145, 0.3451, 0.7275], ["O", 0.7467, 0.1197, 0.7894], ["Al", 0.3004, 0.5655, 0.8414], ["O", 0.2914, 0.8667, 0.8874], ["O", 0.5148, 0.4327, 0.62], ["O", 0.4821, 0.4866, 0.4565], ["Al", 0.7587, 0.2708, 0.7744], ["O", 0.7475, 0.3486, 0.6522], ["Sr", 0.0225, 0.5832, 0.7489], ["Sr", 0.7377, 0.4352, 0.5817], ["Sr", 0.9424, 0.6575, 0.503], ["O", 0.2627, 0.4449, 0.8106], ["Al", 0.0319, 0.6409, 0.8602], ["Al", 0.2608, 0.3473, 0.7704], ["Sr", 0.1945, 0.1672, 0.4975], ["O", 0.0434, 0.2007, 0.9695], ["O", 0.7773, 0.7813, 0.4604], ["O", 0.3014, 0.7066, 0.8187], ["Al", 0.7082, 0.7603, 0.7858], ["O", 0.0756, 0.0084, 0.8964], ["O", 0.1715, 0.5737, 0.8745], ["Sr", 0.5018, 0.2621, 0.4805], ["O", 0.7623, 0.975, 0.9497], ["Al", 0.5808, 0.6311, 0.855], ["Sr", 0.8063, 0.1148, 0.6237], ["Sr", 0.8378, 0.1945, 0.9291], ["Sr", 0.0098, 0.9276, 0.7829], ["Al", 0.6133, 0.1413, 0.5575], ["O", 0.6323, 0.6225, 0.4204], ["O", 0.7241, 0.2054, 0.4527], ["O", 0.1376, 0.1243, 0.4216], ["O", 0.5378, 0.2395, 0.6853], ["Sr", 0.5033, 0.1474, 0.8103], ["O", 0.3582, 0.8589, 0.613], ["Sr", 0.2087, 0.2719, 0.9305], ["O", 0.288, 0.1991, 0.7874], ["O", 0.9168, 0.2883, 0.5953], ["O", 0.5712, 0.4687, 0.6994], ["O", 0.9143, 0.6438, 0.8956], ["Sr", 0.553, 0.8961, 0.9088], ["O", 0.8692, 0.3786, 0.4203], ["O", 0.1354, 0.6313, 0.996], ["Al", 0.0055, 0.0182, 0.6812], ["O", 0.0559, 0.0986, 0.725], ["O", 0.4678, 0.0251, 0.7562], ["Sr", 0.3855, 0.5666, 0.667], ["O", 0.7148, 0.5318, 0.8552], ["O", 0.1058, 0.3494, 0.7542], ["O", 0.3791, 0.8653, 0.4193], ["O", 0.6054, 0.3034, 0.7661], ["O", 0.0072, 0.2553, 0.8886], ["O", 0.8752, 0.3553, 0.9852], ["O", 0.2381, 0.5478, 0.5593], ["O", 0.2782, 0.4801, 0.957], ["O", 0.0966, 0.7773, 0.7415], ["Sr", 0.8318, 0.3625, 0.4924], ["O", 0.7301, 0.5066, 0.9446], ["Sr", 0.4956, 0.4954, 0.9368], ["Al", 0.1506, 0.8676, 0.483], ["O", 0.7971, 0.877, 0.8068], ["O", 0.2907, 0.2957, 0.4453], ["Al", 0.004, 0.1137, 0.8666], ["O", 0.9681, 0.1894, 0.5124], ["O", 0.1487, 0.6337, 0.6753], ["O", 0.8546, 0.2942, 0.731], ["O", 0.1216, 0.9127, 0.6717], ["O", 0.7263, 0.0267, 0.5591], ["O", 0.662, 0.2758, 0.5362], ["Al", 0.1703, 0.7819, 0.6962], ["Al", 0.5936, 0.3691, 0.6581], ["O", 0.3292, 0.1566, 0.6448], ["O", 0.0692, 0.79, 0.8476], ["O", 0.0287, 0.1104, 0.639], ["Al", 0.221, 0.1009, 0.8213], ["O", 0.4872, 0.0718, 0.5347], ["O", 0.1211, 0.4223, 0.6239], ["Sr", 0.9115, 0.8678, 0.9049], ["Sr", 0.2777, 0.7552, 0.5561], ["Sr", 0.6631, 0.0108, 0.724], ["O", 0.6508, 0.7045, 0.8966], ["O", 0.4557, 0.2906, 0.9581], ["O", 0.7867, 0.6226, 0.7742]]}, "definitions": "The barrier for holes is the channel's valence edge less the insulator's, and that for electrons is the insulator's conduction edge less the channel's. By our own rule, the glass's valence edge passes over one filled level for every 20 anions, which in oxides usually puts it 0.2 to 0.7 eV under the highest, and with nitrogen can put it further. Its conduction edge passes over up to as many empty levels that are spread over fewer than ten atoms.", "run_times": ["r²SCAN and HSE06 on the channel's crystal in our DFT code (8 atoms): 40 s on 16 vCPUs (AMD EPYC).", "melt, quench and vibrations of the glass with PET-MAD, 6 runs (108 atoms): 1,453 to 2,055 s each on 4 vCPUs (AMD EPYC).", "r²SCAN relaxation of the glass in our DFT code, 6 runs (108 atoms): 130 to 742 s each on 16 vCPUs (AMD EPYC).", "levels of the glass in our DFT code, once with HSE06 and twice with dielectric-dependent PBE0, 6 runs (108 atoms): 203 to 327 s each on 16 vCPUs (AMD EPYC).", "melt and quench of the insulator on the channel with PET-MAD, 10 runs (230 atoms): 912 to 2,206 s each on 16 vCPUs (AMD EPYC).", "r²SCAN relaxation of the stack in our DFT code, 10 runs (230 atoms): 194 to 868 s each on 16 vCPUs (AMD EPYC, Intel Xeon)."]}